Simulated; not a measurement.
{"formula": "SrAu4Zn6", "space_group": "P-6m2", "property": "Bader charges", "method": {"name": "r²SCAN, with Bader's analysis of the density", "program": "our DFT code", "known_error": "In our tests on over 100 crystals, our DFT code's and VASP's mean charges of an element differed by 0.01 e in the median, and by about 0.3 e at most, in perchlorates, where our DFT code's match a calculation with all the electrons."}, "notes": ["Sites are numbered by element in the order of the structure's list, and are given only where an element's atoms differ by 0.05 e or more.", "A Bader charge is not an oxidation state: in a salt it's usually smaller, and in an alloy it also counts how the atoms share the space.", "Our own script averages the atoms' charges, and gives any maximum of the density on a bond between two like atoms of a non-metal or metalloid to those atoms.", "Electrons between the atoms, as in an electride, count as an atom's unless the density has a maximum there.", "The values leave out spin–orbit coupling."], "structure": {"cell": {"a": 7.344, "c": 4.273}, "sites": [["Sr", "1a", 0, 0, 0], ["Au", "1c", "1/3", "2/3", 0], ["Au", "3k", 0.8008, 0.1992, 0.5], ["Zn", "3j", 0.5396, 0.4604, 0], ["Zn", "3k", 0.2075, 0.7925, 0.5]], "relaxed_in": "r²SCAN", "starting_structure": "a calculated one from the Open Quantum Materials Database"}, "values": {"mean_charges_e": {"Sr": 1.45, "Au": -0.96, "Zn": 0.4}, "charges_of_unlike_sites_e": {"Au1": -1.07, "Au2": -0.92, "Zn1": 0.43, "Zn2": 0.36}, "mean_basin_volumes_Å3": {"Sr": 18.7, "Au": 24.0, "Zn": 14.1}}, "ground_state": {"method": "r²SCAN", "program": "our DFT code", "energy_above_hull_meV_per_atom": 18, "magnetic_order": "none"}, "run_times": {"this_property": ["Our DFT code, r²SCAN single point with Bader charges (11 atoms, 588 k-points): 53 s on 4 vCPUs (AMD EPYC)."]}}